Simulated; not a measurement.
{"formula": "CeBrCl2", "space_group": "P2_1/m", "property": "Bader charges", "method": {"name": "r²SCAN+U (U = 1 eV on Ce), with Bader's analysis of the density", "program": "our DFT code", "known_error": "In our tests on over 100 crystals, our DFT code's and VASP's mean charges of an element differed by 0.01 e in the median, and by about 0.3 e at most, in perchlorates, where our DFT code's match a calculation with all the electrons."}, "notes": ["A Bader charge is not an oxidation state: in a salt it's usually smaller, and in an alloy it also counts how the atoms share the space.", "Our own script averages the atoms' charges, and gives any maximum of the density on a bond between two like atoms of a non-metal or metalloid to those atoms.", "The remaining notes are on the crystal's structure and ground state.", "In our tests on UO₂, CeO₂ and CeF₃, the gap in r²SCAN+U was about 1 to 3 eV too narrow (against the measured gaps in Chen and Kaltsoyannis, J. Phys. Chem. C 126, 11426, 2022; Lukens et al., Chemical Science, 2023; and Itoh et al., Journal of Luminescence, 2009).", "r²SCAN+U can choose the wrong magnetic order, or give one to a crystal that really has none."], "caution": "The crystal's structure or ground state is in some doubt; see the notes after the results.", "values": {"mean_charges_e": {"Ce": 2.09, "Br": -0.66, "Cl": -0.72}, "mean_basin_volumes_Å3": {"Ce": 19.4, "Br": 33.9, "Cl": 27.3}}, "structure": {"cell": {"a": 7.461, "b": 4.355, "c": 7.726, "beta": 117.36}, "sites": [["Ce", "2e", 0.1705, 0.25, 0.3366], ["Br", "2e", 0.7833, 0.25, 0.9213], ["Cl", "2e", 0.1008, 0.25, 0.6858], ["Cl", "2e", 0.5967, 0.25, 0.4042]], "relaxed_in": "r²SCAN+U (U = 1 eV on Ce)", "starting_structure": "a calculated one from the Open Quantum Materials Database"}, "ground_state": {"method": "r²SCAN+U", "program": "our DFT code", "energy_above_hull_meV_per_atom": 0, "magnetic_order": "ferromagnetic", "kind_of_order_is_decided_in_this_method": false}, "notes_on_the_results": {"notes": ["The basins leave out 3% of the cell, where the density is under 0.001 electrons per bohr³.", "The remaining notes are on the crystal's structure and ground state.", "The magnetic order is undecided, since the lowest states are too close to rank with confidence.", "The gap depends on the order: in r²SCAN+U and on the same k-points, another state, with opposed spins and no net moment, has a gap that is 0.08 eV wider."]}, "run_times": {"this_property": ["Our DFT code, r²SCAN+U single point with Bader charges (8 atoms, 180 k-points, spin-polarised): 80 s on 16 vCPUs (Intel Xeon)."]}}